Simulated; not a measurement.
{"molecule": "P(NHMe)3", "what": "How tris(methylamino)phosphine ionises, takes up an electron and breaks into ions, in the gas", "formula": "C3H12N3P", "ligands": {"NHMe": "methylamido"}, "about": "Each species is calculated as one molecule in vacuum, in its lowest form found. Molecules are chosen to fill series, and some have never been made.", "series": ["The ions of M(NHMe)3, in the gas", "The ions of PX3, in the gas", "The ions of PH₃₋ₙ(NHMe)ₙ, in the gas", "The ions of PMe₃₋ₙ(NHMe)ₙ, in the gas", "The ions of PCl₃₋ₙ(NHMe)ₙ, in the gas", "Ions by the loss of NHMe from M(NHMe)3, in the gas", "Ions by the loss of X from PX3, in the gas", "Ions by the loss of NHMe from PH₃₋ₙ(NHMe)ₙ, in the gas"], "method": {"program": "PySCF 2.15.1, with density fitting. Our own code converges most of its orbitals, by direct minimisation, moves the atoms, and does some of its sums in a faster order.", "structures": "Relaxed in ωB97X-D3(BJ) and def2-TZVP (def2-SVP on C and H past 12 atoms), with core potentials beyond Kr, and with diffuse s and p functions for an anion. Differences of its forces gave the harmonic vibrations. Hirshfeld's charges and spins rest on spherical, spin-restricted Hartree–Fock atoms in their ground configurations, with fractional fillings.", "search": "A neutral's shapes, conformers and spins were searched with the learned potential OrbMol-v2, and then with DFT. Each ion was relaxed in its likely spins, first in def2-SVP, from the neutral's structure, from forms that the potential proposed and, with up to 8 atoms, from stretched and bent ones. It's the lowest form that any start reached, even if its bonds changed. Other isomers weren't searched for, and may lie lower.", "energies": "Differences of single points on those structures, with all electrons and scalar relativity (X2C), in x2c-TZVPPall with diffuse s, p and d functions (on H, x2c-TZVPall with a diffuse s). Each electronic state is the lowest found in ωB97X-D3(BJ), and the other methods start from it. Open shells are unrestricted, and so is a singlet where that was found to lower it. The main method is ωB97M-V, whose VV10 term is added after convergence, and B2GP-PLYP is a double hybrid. Each species has the spin that is lowest in ωB97M-V, unless all three other functionals put another lower. PBE0, and r²SCAN more so, tend to spread a hole or an extra electron too widely, which makes such ions too stable. An anion counts only if it holds its electron, in ωB97M-V and at its own structure, since the energy of one that doesn't depends on the basis.", "CCSD(T)": "On BHandHLYP's determinant of the same state, in x2c-QZVPPall with diffuse s to f functions (on H, x2c-TZVPPall with diffuse s and p). The empty orbitals are cut to the natural ones with fillings over about 10⁻⁴, and MP2 adds the rest. The valence is correlated, with the outer core of groups 1 to 12 and the filled d shell of groups 13 and 14. It isn't extrapolated to a complete basis.", "shared_terms": "Every method's value includes the same spin–orbit shift, from two-component X2C with Boettger's screening, in a split-valence basis, with 30% exact and 70% non-collinear Slater exchange, whose spin part is scaled where a transition metal's spin would otherwise change. In tests that scaling itself lowered a state by up to 0.14 eV (2% of an ionisation energy), and which states had it isn't recorded. The shift can also miss much of a degenerate level's lowering, which matters most in small radicals of heavy metals. Adiabatic values and thresholds are for 0 K, with the same unscaled zero-point energies. Vertical ones have none. An affinity is positive where the anion lies below the neutral.", "neutrals_whose_search_was_refined_in_PBE0-D3(BJ)_in_dft": ["P(NHMe)3", "P(NHMe)2", "NHMe"]}, "checks_against_measurements": ["On 58 measured vertical ionisation energies of main-group molecules (all closed-shell, and mostly halides, hydrides and organics), ωB97M-V is off by a mean of 0.14 eV (1.3%), which passes the limit of 3% that was set beforehand, as do its trends. It had no case like this one, so this counts as unchecked.", "On 34 measured adiabatic ionisation energies of main-group molecules (mostly small hydrides, halides and alkyls, and none of Ga, In, Sn or Zn), ωB97M-V is off by a mean of 0.16 eV (1.6%), which passes the limit of 3% that was set beforehand, as do its trends. It had no case like this one, so this counts as unchecked.", "On 16 measured thresholds of dissociative ionisation (of halomethanes, three hydrides and three carbonyls), ωB97M-V is off by a mean of 0.25 eV (2.1%), which passes the limit of 3% that was set beforehand, as do its trends. It had no case like this one, so this counts as unchecked.", "Vertical affinities and the other thresholds have no check of their own."], "check_of_the_search": "120 of these molecules, of up to 25 atoms, were drawn at random and calculated again from other starts, with twice the search. Of 63 main-group ones, 59 kept their ionisation energies and adiabatic affinity within 0.05 eV (about 0.5% of an ionisation energy), and in 1 a value changed by over 0.2 eV or only one search found the ion. Of 57 with a transition metal, 54 kept their ionisation energies and adiabatic affinity within 0.05 eV (about 0.5% of an ionisation energy), and in none a value changed by over 0.2 eV or only one search found the ion.", "check_in_a_second_code": "Psi4 1.11 repeated ωB97M-V's single points for 56 small molecules drawn at random, from its own first guess and with no search for the electronic state. Of 99 adiabatic ionisation energies and affinities, 88 agree within 0.02 eV (about 0.2% of an ionisation energy, or 1% of an affinity), and 9 differ by over 0.1 eV. In 8 of those Psi4's total energies are the higher, as they would be if it stopped in a higher state. The median difference is 0.3 meV. ", "ionisation": {"vertical_ionisation_energy": {"eV": {"ωB97M-V": 7.92, "PBE0-D3(BJ)": 7.7, "r²SCAN-D4": 7.55, "B2GP-PLYP-D3(BJ)": 7.87, "CCSD(T)": 7.99}, "agreement": "They agree on its sign, and span 0.44 eV (6% of ωB97M-V's).", "of_which_eV": {"spin–orbit": 0.0}}, "adiabatic_ionisation_energy": {"eV": {"ωB97M-V": 7.12, "PBE0-D3(BJ)": 6.88, "r²SCAN-D4": 6.79, "B2GP-PLYP-D3(BJ)": 6.98, "CCSD(T)": 7.15}, "agreement": "They agree on its sign, and span 0.36 eV (5% of ωB97M-V's).", "of_which_eV": {"zero-point": 0.01, "spin–orbit": 0.0}}, "the_ion's_relaxation_from_the_neutral's_structure_in_ωB97M-V_eV": -0.82, "the_orbital_that_is_emptied_in_ωB97M-V": {"percent_on": {"N 2p": 46, "P 3p": 29, "P 3s": 11, "H 1s": 6}, "rms_radius_Å": 1.8, "without_that_electron_it_is_a": "doublet"}}, "attachment": {"notes": ["At the neutral's structure, P(NHMe)3⁻ isn't bound in these calculations, so no vertical affinity is given.", "No form of P(NHMe)3⁻ was found that holds its electron and lies less than 1 eV above P(NHMe)3, in ωB97X-D3(BJ) and without zero-point energy."]}, "breaking": {"a_threshold_is": "The least energy that an electron has to bring, for two parts at rest in their lowest forms. An ion can appear later than that, since no barrier or rate of breaking is calculated, and attachment happens only at the molecule's resonances, which aren't calculated either. A negative threshold means that the step gives out energy. To break a bond into neutrals or an ion pair, an electron usually has to excite the molecule first, which can take several eV more than the energy given. Only the breaks that are listed were calculated, and another, such as one within a ligand or the loss of H2 or HX, may need less.", "breaks": [{"parts": [{"species": "P(NHMe)2", "name": "bis(methylamido)phosphorus", "spins": {"P(NHMe)2": "doublet", "P(NHMe)2⁺": "singlet", "P(NHMe)2⁻": "singlet"}, "in_ωB97M-V_eV": {"adiabatic ionisation energy": 5.46, "adiabatic electron affinity": 0.53}}, {"species": "NHMe", "name": "methylaminyl radical", "spins": {"NHMe": "doublet", "NHMe⁺": "singlet", "NHMe⁻": "singlet"}, "in_ωB97M-V_eV": {"adiabatic ionisation energy, to NHMe⁺ (rearranged)": 5.94, "adiabatic electron affinity": 0.39}, "notes": ["NHMe⁺ has 1 stretched or broken C–H bond (2.00 Å) and 1 new N–H contact at a bonding distance (1.02 Å).", "In the search's def2-SVP, the lowest form with the neutral's bonds is a triplet 3.9 eV higher, which may not be a minimum."]}], "thresholds": [{"bond dissociation energy at 0 K": "P(NHMe)3 → P(NHMe)2 + NHMe", "eV": {"ωB97M-V": 3.3, "PBE0-D3(BJ)": 3.12, "r²SCAN-D4": 2.97, "B2GP-PLYP-D3(BJ)": 3.22, "CCSD(T)": 3.31}, "agreement": "They agree on its sign, and span 0.34 eV (10% of ωB97M-V's).", "of_which_eV": {"zero-point": -0.2, "spin–orbit": 0.0}}, {"dissociative ionisation": "e⁻ + P(NHMe)3 → P(NHMe)2⁺ + NHMe + 2 e⁻", "eV": {"ωB97M-V": 8.76, "PBE0-D3(BJ)": 8.73, "r²SCAN-D4": 8.57, "B2GP-PLYP-D3(BJ)": 8.7, "CCSD(T)": 8.83}, "agreement": "They agree on its sign, and span 0.26 eV (3% of ωB97M-V's).", "of_which_eV": {"zero-point": -0.13, "spin–orbit": 0.0}, "dissociation_energy_of_P(NHMe)3⁺_into_these_in_ωB97M-V_eV": 1.64}, {"dissociative ionisation": "e⁻ + P(NHMe)3 → P(NHMe)2 + NHMe⁺ (rearranged) + 2 e⁻", "eV": {"ωB97M-V": 9.24, "PBE0-D3(BJ)": 9.22, "r²SCAN-D4": 9.16, "B2GP-PLYP-D3(BJ)": 9.17, "CCSD(T)": 9.27}, "agreement": "They agree on its sign, and span 0.11 eV (1% of ωB97M-V's).", "of_which_eV": {"zero-point": -0.06, "spin–orbit": 0.0}, "dissociation_energy_of_P(NHMe)3⁺_into_these_in_ωB97M-V_eV": 2.12}, {"dissociative attachment": "e⁻ + P(NHMe)3 → P(NHMe)2⁻ + NHMe", "eV": {"ωB97M-V": 2.76, "PBE0-D3(BJ)": 2.69, "r²SCAN-D4": 2.55, "B2GP-PLYP-D3(BJ)": 2.77, "CCSD(T)": 2.73}, "agreement": "They agree on its sign, and span 0.22 eV (8% of ωB97M-V's).", "of_which_eV": {"zero-point": -0.25, "spin–orbit": 0.0}}, {"dissociative attachment": "e⁻ + P(NHMe)3 → P(NHMe)2 + NHMe⁻", "eV": {"ωB97M-V": 2.91, "PBE0-D3(BJ)": 2.85, "r²SCAN-D4": 2.71, "B2GP-PLYP-D3(BJ)": 2.86, "CCSD(T)": 2.87}, "agreement": "They agree on its sign, and span 0.20 eV (7% of ωB97M-V's).", "of_which_eV": {"zero-point": -0.26, "spin–orbit": 0.0}}, {"ion pair": "e⁻ + P(NHMe)3 → P(NHMe)2⁺ + NHMe⁻ + e⁻", "eV": {"ωB97M-V": 8.37, "PBE0-D3(BJ)": 8.46, "r²SCAN-D4": 8.32, "B2GP-PLYP-D3(BJ)": 8.34, "CCSD(T)": 8.39}, "agreement": "They agree on its sign, and span 0.14 eV (2% of ωB97M-V's).", "of_which_eV": {"zero-point": -0.19, "spin–orbit": 0.0}}]}], "notes": ["In ωB97M-V the lowest dissociative ionisation here is e⁻ + P(NHMe)3 → P(NHMe)2⁺ + NHMe + 2 e⁻, at 8.76 eV. It's the lowest in the other methods too.", "In ωB97M-V the lowest dissociative attachment here is e⁻ + P(NHMe)3 → P(NHMe)2⁻ + NHMe, at 2.76 eV. It's the lowest in the other methods too."]}, "structures": [{"species": "P(NHMe)3", "spin": "singlet", "in_ωB97X-D3(BJ)": {"parts": [{"part": "P", "count": 1, "Hirshfeld_charge_e": 0.19}, {"part": "NHMe", "count": 1, "distances_Å": {"P–N": 1.726}, "Hirshfeld_charge_e": -0.07}, {"part": "NHMe", "count": 2, "distances_Å": {"P–N": 1.692}, "Hirshfeld_charge_e": -0.05}], "angles_degrees": {"N–P–N": [94, 98, 109]}, "zero_point_energy_eV": 4.537, "atoms_Å": "P 0.000 0.000 0.000; C -2.425 0.044 1.199; N -1.214 -0.742 0.977; H -2.962 0.311 0.268; H -2.159 0.979 1.712; H -3.116 -0.514 1.850; H -1.426 -1.659 0.603; C 0.959 0.912 2.444; N 0.481 1.193 1.100; H 0.850 1.798 3.089; H 2.017 0.592 2.472; H 0.345 0.106 2.873; H 0.866 2.017 0.666; C 2.282 -1.307 -0.666; N 1.056 -1.325 0.117; H 2.060 -0.919 -1.672; H 2.683 -2.326 -0.782; H 3.078 -0.672 -0.231; H 1.166 -1.708 1.048"}}, {"species": "P(NHMe)3⁺", "spin": "doublet", "⟨S²⟩_in_ωB97M-V": 0.75, "starts_relaxed": {"by the learned potential": 28, "by DFT": 3}, "in_ωB97X-D3(BJ)": {"parts": [{"part": "P", "count": 1, "Hirshfeld_charge_e": 0.45, "Hirshfeld_spin": 0.49}, {"part": "NHMe", "count": 2, "distances_Å": {"P–N": 1.634}, "Hirshfeld_charge_e": 0.17, "Hirshfeld_spin": 0.15}, {"part": "NHMe", "count": 1, "distances_Å": {"P–N": 1.637}, "Hirshfeld_charge_e": 0.19, "Hirshfeld_spin": 0.19}], "angles_degrees": {"N–P–N": [108, 110]}, "zero_point_energy_eV": 4.547, "atoms_Å": "P 0.000 0.000 0.000; C -0.156 2.075 1.824; N -0.173 0.643 1.492; H -0.843 2.253 2.662; H -0.502 2.652 0.958; H 0.852 2.416 2.106; H -0.026 0.007 2.266; C 1.886 1.643 -1.069; N 0.508 1.139 -1.049; H 1.882 2.743 -1.050; H 2.417 1.282 -0.177; H 2.425 1.294 -1.961; H -0.085 1.363 -1.838; C -1.565 -1.498 -1.664; N -1.440 -0.563 -0.538; H -1.755 -2.523 -1.313; H -0.633 -1.495 -2.247; H -2.387 -1.178 -2.319; H -2.211 -0.527 0.116"}}], "run_times": ["ωB97X-D3(BJ) relaxations of a neutral species, with its vibrations, and its single points in four functionals and with spin–orbit coupling, and its ions at that structure, its Hartree–Fock orbitals and its dipole in small fields, in PySCF (19 atoms): 830 s on 8 vCPUs (AMD EPYC).", "CCSD(T) in a quadruple-zeta basis, in PySCF, 3 runs (19 atoms): 1,384 to 6,229 s each on 16 vCPUs (AMD EPYC, Intel Xeon).", "search over the ions' shapes, conformers and spins, with the learned potential OrbMol-v2, 3 runs (6 to 19 atoms): 38 to 105 s each on 4 vCPUs (AMD EPYC).", "ωB97X-D3(BJ) relaxations of a cation, with its vibrations, and its single points in four functionals and with spin–orbit coupling, in PySCF (19 atoms): 920 s on 8 vCPUs (Intel Xeon).", "ωB97X-D3(BJ) relaxations of an anion, in PySCF (19 atoms): 280 s on 8 vCPUs (AMD EPYC).", "ωB97X-D3(BJ) relaxations of a neutral species, with its vibrations, and its single points in four functionals and with spin–orbit coupling, and its ions at that structure, its Hartree–Fock orbitals and its dipole in small fields, in PySCF, 2 runs (6 to 13 atoms): 126 to 567 s each on 4 vCPUs (AMD EPYC, Intel Xeon).", "CCSD(T) in a quadruple-zeta basis, in PySCF, 5 runs (13 atoms): 160 to 1,005 s each on 8 vCPUs (AMD EPYC, Intel Xeon).", "ωB97X-D3(BJ) relaxations of a cation, with its vibrations, and its single points in four functionals and with spin–orbit coupling, in PySCF, 2 runs (6 to 13 atoms): 101 to 522 s each on 4 vCPUs (AMD EPYC).", "ωB97X-D3(BJ) relaxations of an anion, with its vibrations, and its single points in four functionals and with spin–orbit coupling, in PySCF, 2 runs (6 to 13 atoms): 78 to 557 s each on 4 vCPUs (AMD EPYC, Intel Xeon).", "CCSD(T) in a quadruple-zeta basis, in PySCF, 3 runs (6 atoms): 19 to 38 s each on 4 vCPUs (AMD EPYC)."]}